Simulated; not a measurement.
{"series": "β-Hydride elimination from iBu in Zn(iBu)Z, in the gas", "what_changes": "the ligand Z, which stays", "about": "These values are gathered from the members' own records, and the series may have further members that aren't given here. A pair of members is compared in the methods that have both. The methods disagree on it if two put it in opposite orders, each by more than any stated margin, and it's otherwise too close to tell if one is within that margin. Signs are counted likewise. A percentage is null where the mean size is within the margin. Agreement between methods doesn't show that they're right.", "quantities": [{"quantity": "the reaction's enthalpy at 298 K, in kJ/mol", "methods_and_checks": ["Single points, in Gaussian bases, on PBE0-D3(BJ) structures, with shared vibrational and spin–orbit terms. CCSD(T) is in a triple-zeta basis, with MP2's correction to quadruple zeta. A member may never have been made. The check that follows covers only the members that are marked as within it. On 16 measured enthalpies of reductive elimination (of H2, CH4, SiH4 or a halogen, mostly from groups 13 and 14), ωB97M-V is off by a mean of 11 kJ/mol (3.7%), and passes the marks that were set beforehand."], "members": [{"member": "ZnH(iBu) (Z = H)", "ωB97M-V": 86.8, "PBE0-D3(BJ)": 97.5, "r²SCAN-D4": 90.9, "ωB97M(2)": 93.7, "CCSD(T)": 100.8}, {"member": "ZnMe(iBu) (Z = Me)", "ωB97M-V": 85.2, "PBE0-D3(BJ)": 95.6, "r²SCAN-D4": 88.7, "ωB97M(2)": 92.2, "CCSD(T)": 97.4}, {"member": "Zn(iBu)2 (Z = iBu, isobutyl)", "ωB97M-V": 89.0, "PBE0-D3(BJ)": 98.8, "r²SCAN-D4": 91.3, "ωB97M(2)": 94.6, "CCSD(T)": 99.2}, {"member": "Zn(iBu)Cl (Z = Cl)", "ωB97M-V": 91.3, "PBE0-D3(BJ)": 103.0, "r²SCAN-D4": 95.5, "ωB97M(2)": 98.8, "CCSD(T)": 106.8}], "agreement": {"margin": 4.0, "all methods": {"on_each_member's_sign": {"agree": 4, "disagree": 0}, "on_each_pair's_order": {"agree": 2, "disagree": 0, "too_close_to_tell": 4}}, "PBE0-D3(BJ) against ωB97M-V": {"on_each_member's_sign": {"agree": 4, "disagree": 0}, "on_each_pair's_order": {"agree": 2, "disagree": 0, "too_close_to_tell": 4}, "mean_difference": 10.6, "mean_absolute_difference_as_percent_of_the_mean_size": 12.1, "mean_absolute_difference_in_changes_between_members_as_percent_of_their_mean_size": null}, "r²SCAN-D4 against ωB97M-V": {"on_each_member's_sign": {"agree": 4, "disagree": 0}, "on_each_pair's_order": {"agree": 2, "disagree": 0, "too_close_to_tell": 4}, "mean_difference": 3.53, "mean_absolute_difference_as_percent_of_the_mean_size": 4.0, "mean_absolute_difference_in_changes_between_members_as_percent_of_their_mean_size": null}, "ωB97M(2) against ωB97M-V": {"on_each_member's_sign": {"agree": 4, "disagree": 0}, "on_each_pair's_order": {"agree": 2, "disagree": 0, "too_close_to_tell": 4}, "mean_difference": 6.75, "mean_absolute_difference_as_percent_of_the_mean_size": 7.7, "mean_absolute_difference_in_changes_between_members_as_percent_of_their_mean_size": null}, "CCSD(T) against ωB97M-V": {"on_each_member's_sign": {"agree": 4, "disagree": 0}, "on_each_pair's_order": {"agree": 2, "disagree": 0, "too_close_to_tell": 4}, "mean_difference": 13.0, "mean_absolute_difference_as_percent_of_the_mean_size": 14.7, "mean_absolute_difference_in_changes_between_members_as_percent_of_their_mean_size": null}}}, {"quantity": "the saddle point's enthalpy over the separate reactants at 298 K, in kJ/mol", "methods_and_checks": ["Single points, in Gaussian bases, on PBE0-D3(BJ) structures, with shared vibrational and spin–orbit terms. CCSD(T) is in a triple-zeta basis, with MP2's correction to quadruple zeta. A member may never have been made. The check that follows covers only the members that are marked as within it. A check on 9 measured activation energies (of β-hydride elimination from alkyls of B, Al and Ga, and of the decay of SiH4, Si2H6 and GeH4) missed its marks, as only 5 gave a saddle in PBE0. With ωB97M-V added for such saddles, 9 of the same cases give one, and ωB97M-V is off by a mean of 10 kJ/mol (6.3%), and most on Si2H6, whose saddle lies under its products. Its changes between like molecules are 83% off, and too few are clear for a verdict."], "members": [{"member": "ZnH(iBu) (Z = H)", "ωB97M-V": 168.4, "PBE0-D3(BJ)": 164.3, "r²SCAN-D4": 149.2, "ωB97M(2)": 169.4, "CCSD(T)": 166.9}, {"member": "ZnMe(iBu) (Z = Me)", "ωB97M-V": 177.0, "PBE0-D3(BJ)": 172.5, "r²SCAN-D4": 158.6, "ωB97M(2)": 178.1, "CCSD(T)": 175.7}, {"member": "Zn(iBu)Cl (Z = Cl)", "ωB97M-V": 195.7, "PBE0-D3(BJ)": 193.1, "r²SCAN-D4": 181.8, "ωB97M(2)": 197.8, "CCSD(T)": 195.3}], "agreement": {"margin": 4.0, "all methods": {"on_each_member's_sign": {"agree": 3, "disagree": 0}, "on_each_pair's_order": {"agree": 3, "disagree": 0}}, "PBE0-D3(BJ) against ωB97M-V": {"on_each_member's_sign": {"agree": 3, "disagree": 0}, "on_each_pair's_order": {"agree": 3, "disagree": 0}, "mean_difference": -3.73, "mean_absolute_difference_as_percent_of_the_mean_size": 2.1, "mean_absolute_difference_in_changes_between_members_as_percent_of_their_mean_size": 7.0}, "r²SCAN-D4 against ωB97M-V": {"on_each_member's_sign": {"agree": 3, "disagree": 0}, "on_each_pair's_order": {"agree": 3, "disagree": 0}, "mean_difference": -17.2, "mean_absolute_difference_as_percent_of_the_mean_size": 9.5, "mean_absolute_difference_in_changes_between_members_as_percent_of_their_mean_size": 19.4}, "ωB97M(2) against ωB97M-V": {"on_each_member's_sign": {"agree": 3, "disagree": 0}, "on_each_pair's_order": {"agree": 3, "disagree": 0}, "mean_difference": 1.4, "mean_absolute_difference_as_percent_of_the_mean_size": 0.8, "mean_absolute_difference_in_changes_between_members_as_percent_of_their_mean_size": 4.0}, "CCSD(T) against ωB97M-V": {"on_each_member's_sign": {"agree": 3, "disagree": 0}, "on_each_pair's_order": {"agree": 3, "disagree": 0}, "mean_difference": -1.07, "mean_absolute_difference_as_percent_of_the_mean_size": 0.6, "mean_absolute_difference_in_changes_between_members_as_percent_of_their_mean_size": 4.0}}}]}